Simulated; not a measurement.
{"formula": "Sr3Ir4Ga4", "space_group": "I-43m", "property": "dilute substitutional solute", "of": {"solute": "Mn"}, "method": {"name": "r²SCAN supercell, relaxed in a fixed cell and corrected for its strain", "program": "dft", "known_error": "In pure non-magnetic metals, plain r²SCAN missed 22 measured heats of solution by 0.13 eV on average and up to 0.5, 32 changes of volume by 0.6 Å³ and up to 3.8, with transition metals' the worst, and 18 bindings with a vacancy by 0.07 eV and up to 0.2, and all three heats at saturation were 0.3 to 0.7 eV too high; no compound was checked."}, "notes": ["One atom of Mn took the place of one of Ir or Ga or Sr in a supercell of 55 atoms that repeats every 11.0 Å, and the atoms were relaxed in the fixed cell. Each of three unlike sites was calculated.", "The values leave out spin–orbit coupling."], "values": {"replaces": "Ir", "heat_of_solution_from_its_element_eV": -0.15, "chemical_potential_of_the_replaced_atom_for_that_heat_from_its_element_eV": -0.78, "heat_of_solution_at_saturation_eV": 0.08, "change_of_volume_Å3_per_solute_atom": 5.8, "solute_moment_μB": 3.8}, "structure": {"cell": {"a": 7.75}, "sites": [["Sr", "6b", 0, 0.5, 0.5], ["Ir", "8c", 0.1279, 0.1279, 0.1279], ["Ga", "8c", 0.3086, 0.3086, 0.3086]], "relaxed_in": "r²SCAN", "starting_structure": "a calculated one from the Materials Project"}, "ground_state": {"method": "r²SCAN", "program": "dft", "energy_above_hull_meV_per_atom": 6, "magnetic_order": "none"}, "notes_on_the_results": {"notes": ["Its heat of solution on Ir is −0.15 eV, counted from antiferromagnetic δ-Mn (space group Im-3m, lower in r²SCAN than its usual form), so dissolving it gives off heat. That is for the growth of the host that favours the solute most, with a chemical potential, counted from the element at 0 K, of −0.78 eV for Ir, in equilibrium with solid SrIr₂Ga₂ (structure by analogy) and solid SrGa₂ from the Materials Project. The heat would be 0.09 eV on Ga and 1.56 eV on Sr, in the growth that favours each. So those differences needn't be site preferences. The Mn prefers the site of Ir to that of Ga by 0.57 eV where the host is grown poorest in Ir or Sr, and the site of Ga to that of Ir by 0.10 eV where it is poorest in Ga. At saturation the heat on Ir is 0.08 eV, with chemical potentials, counted from the elements at 0 K, of −0.23 eV for Mn and −0.78 eV for Ir, in equilibrium with solid SrIrGa from OQMD, solid Mn₃Ir (structure by analogy) and solid Sr₃Ir₂Ga₃ from Alexandria. That heat depends on how stable solid SrIrGa, solid Mn₃Ir and solid Sr₃Ir₂Ga₃ really are, for which only a predicted structure was used. The higher the heat at saturation, the less dissolves.", "With the Mn on Ir, relaxing moves the nearest atoms: 4 Ga by 0.01 to 0.16 Å outwards; 3 Ir by 0.04 Å inwards. The Mn ends 0.19 Å off the site, and as nearest neighbours has 3 Ir at 2.61 Å and 4 Ga at 2.62 to 2.67 Å. By the cell's stress and the host's bulk modulus, each atom of Mn would swell the crystal by 5.8 Å³, or 27% of a mean atom's volume. The Mn has a moment of 3.75 μB. A real solute's may fluctuate or be screened, which this calculation can't show, and its size and heat depend on it. The cell has a net moment of 4.09 μB, along the solute's.", "On Ga the Mn would change the volume by +1.2 Å³, has a moment of 3.65 μB, and has 4 Ir at 2.43 to 2.57 Å. On Sr it would change the volume by −10.4 Å³, has a moment of 4.52 μB, and has 8 Ga at 2.96 to 3.87 Å, 4 Ir at 3.02 to 3.11 Å and 4 Sr at 3.69 Å.", "No site between the atoms was calculated. Each cell was relaxed again after the Mn had been pushed 0.3 Å off its place, so that no symmetry could hold it. That gained no more than 0.02 eV. A lower form may still have been missed. Zero-point motion and the entropy of vibrations are left out."]}, "run_times": {"this_property": ["Choice of a supercell: 2 s on 16 vCPUs (AMD EPYC).", "r²SCAN single point, 9 runs: from 47 s (11 atoms, 810 k-points) to 10 min (55 atoms, 162 k-points, spin-polarised) on 16 vCPUs (AMD EPYC), summing to 33 min.", "r²SCAN relaxation in a fixed cell, 12 runs (55 atoms, 16 k-points): from 43 s (4 steps) to 2.7 min (spin-polarised, 6 steps) on 16 vCPUs (AMD EPYC), summing to 21 min.", "Together these used 14 vCPU-hours.", "Its runs, timed or not, include those on the perfect crystal, but not any shared ones behind its elements' energies and its competing phases."]}}